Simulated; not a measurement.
{"series": "A metal's adatom takes a ligand from the terrace and desorbs (the metal and its face: Ru on Ru(10-10); the element that it takes: O; the atoms of that element that it already has: 2; its other ligands, which are O atoms: 0)", "what_changes": "the atoms of that element on the cell's terrace", "about": "These values are gathered from the members' own records, and the series may have further members that aren't given here. A pair of members is compared in the methods that have both. The methods disagree on it if two put it in opposite orders, each by more than any stated margin, and it's otherwise too close to tell if one is within that margin. Signs are counted likewise. A percentage is null where the mean size is within the margin. Agreement between methods doesn't show that they're right.", "quantities": [{"quantity": "the barrier to the ligand's uptake, from the lowest earlier minimum, in eV"}, {"quantity": "the reaction energy of the ligand's uptake, to the lowest adsorbed product found, in eV", "methods_and_checks": [{"for": ["1"], "about": "Plane-wave PAW DFT on slabs in the DFT code, with no zero-point terms. A learned potential proposed the structures, r²SCAN+rVV10 converged them, and any other method is a single point on those. This sort of step hasn't been checked against measurements. In a related check of 14 measured bonds of H, O, Cl and I atoms to metals, r²SCAN+rVV10 overbound by a mean 12% (28% in the four with a halogen), where RPBE erred by 5%. The methods' agreement is therefore also counted without them."}, {"for": ["4", "9"], "about": "Plane-wave PAW DFT on slabs in the DFT code, with no zero-point terms. A learned potential proposed the structures, r²SCAN+rVV10 converged them, and any other method is a single point on those. This sort of step hasn't been checked against measurements. In a related check of 14 measured bonds of H, O, Cl and I atoms to metals, r²SCAN+rVV10 overbound by a mean 12% (28% in the four with a halogen), where RPBE erred by 5%. RPBE has no dispersion term, so can put a state that dispersion binds, as it does a large adsorbed molecule, far too high. The methods' agreement is therefore also counted without it."}], "agreement": {"margin": 0.03, "rev-vdW-DF2 against r²SCAN+rVV10": {"on_each_pair's_order": {"agree": 3, "disagree": 0}, "mean_difference": -0.0233, "mean_absolute_difference_as_percent_of_the_mean_size": 6.2}, "RPBE against r²SCAN+rVV10": {"on_each_pair's_order": {"agree": 3, "disagree": 0}, "mean_difference": -0.02, "mean_absolute_difference_as_percent_of_the_mean_size": 10.1}}}, {"quantity": "the desorption energy of the lowest adsorbed product found, in eV", "methods_and_checks": [{"for": ["1"], "about": "Plane-wave PAW DFT on slabs in the DFT code, with no zero-point terms. A learned potential proposed the structures, r²SCAN+rVV10 converged them, and any other method is a single point on those. This sort of step hasn't been checked against measurements. In a related check of 14 measured bonds of H, O, Cl and I atoms to metals, r²SCAN+rVV10 overbound by a mean 12% (28% in the four with a halogen), where RPBE erred by 5%. The methods' agreement is therefore also counted without them."}, {"for": ["4", "9"], "about": "Plane-wave PAW DFT on slabs in the DFT code, with no zero-point terms. A learned potential proposed the structures, r²SCAN+rVV10 converged them, and any other method is a single point on those. This sort of step hasn't been checked against measurements. In a related check of 14 measured bonds of H, O, Cl and I atoms to metals, r²SCAN+rVV10 overbound by a mean 12% (28% in the four with a halogen), where RPBE erred by 5%. RPBE has no dispersion term, so can put a state that dispersion binds, as it does a large adsorbed molecule, far too high. The methods' agreement is therefore also counted without it."}], "agreement": {"margin": 0.03, "rev-vdW-DF2 against r²SCAN+rVV10": {"on_each_pair's_order": {"agree": 3, "disagree": 0}, "mean_difference": -0.527, "mean_absolute_difference_as_percent_of_the_mean_size": 8.9}, "RPBE against r²SCAN+rVV10": {"on_each_pair's_order": {"agree": 3, "disagree": 0}, "mean_difference": -2.15, "mean_absolute_difference_as_percent_of_the_mean_size": 36.5}}}, {"quantity": "the reaction energy, to the product in the gas, in eV", "methods_and_checks": [{"for": ["1"], "about": "Plane-wave PAW DFT on slabs in the DFT code, with no zero-point terms. A learned potential proposed the structures, r²SCAN+rVV10 converged them, and any other method is a single point on those. This sort of step hasn't been checked against measurements. In a related check of 14 measured bonds of H, O, Cl and I atoms to metals, r²SCAN+rVV10 overbound by a mean 12% (28% in the four with a halogen), where RPBE erred by 5%. The methods' agreement is therefore also counted without them."}, {"for": ["4", "9"], "about": "Plane-wave PAW DFT on slabs in the DFT code, with no zero-point terms. A learned potential proposed the structures, r²SCAN+rVV10 converged them, and any other method is a single point on those. This sort of step hasn't been checked against measurements. In a related check of 14 measured bonds of H, O, Cl and I atoms to metals, r²SCAN+rVV10 overbound by a mean 12% (28% in the four with a halogen), where RPBE erred by 5%. RPBE has no dispersion term, so can put a state that dispersion binds, as it does a large adsorbed molecule, far too high. The methods' agreement is therefore also counted without it."}], "agreement": {"margin": 0.03, "rev-vdW-DF2 against r²SCAN+rVV10": {"on_each_pair's_order": {"agree": 3, "disagree": 0}, "mean_difference": -0.557, "mean_absolute_difference_as_percent_of_the_mean_size": 9.2}, "RPBE against r²SCAN+rVV10": {"on_each_pair's_order": {"agree": 3, "disagree": 0}, "mean_difference": -2.18, "mean_absolute_difference_as_percent_of_the_mean_size": 35.9}}}]}